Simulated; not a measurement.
{"material": "amorphous SiO₂/largely crystalline HfO₂ with an oxide layer of 75% Al and 25% Ho", "family": "dipole layers between amorphous silica and largely crystalline hafnia", "design": {"dopant": "Al", "codopant": "Ho", "share": 25}, "added_cations_1e14_per_cm2": {"Al": 5.44, "Ho": 1.81}, "method": "Learned potentials made this structure. NEP89 quenched the two films, and PET-MAD relaxed them, and then, with every mass set to 25 u, melted the middle of the stack at 5000 K, held it at 3200 K for 4.5 ps, cooled it to 1400 K in 9 ps and then to 100 K, and relaxed it. r²SCAN in our DFT code at 500 eV (PAW, Γ point, dipole correction) then relaxed it for up to 12 steps, towards 0.12 eV/Å. Atoms tagged 0 stayed where the potentials put them, and those tagged 2 moved as one body. The undoped stacks' and crystalline oxides' values were calculated beforehand in our DFT code, with the same PAW files. A threshold shift is the vacuum step of a blank, which is the same stack with a layer of HfO₂, less this stack's. The learned potential is poor for open 4f shells, so it melted Y in place of Ho, and only the DFT relaxation tells the two apart. There Ho is trivalent, with its 4f electrons held in the core, so their levels are left out of the gap.", "check_against_measurements": "This method missed its check: for six elements, differences between mean shifts were 0.32 V off, where 0.25 was allowed and predicting no change gives 0.44. That supports a large change's direction, and not its size. The other quantities are unchecked. Measured with Al alone, in other stacks: +40 mV for each 10¹⁴/cm² (Suarez-Segovia et al., IEEE Electron Device Letters), and +0.12 V for 0.56 nm of its oxide (Zheng et al., IEEE Transactions on Electron Devices, 2022). No measured shift was compared for Ho.", "limits": "There is no silicon channel, gate metal or fixed charge, and the layer was put at the interface by hand. The potentials have no explicit long-range electrostatics. PET-MAD's energies favour large dipoles more than r²SCAN's do, so it probably exaggerates differences between layers. The slab's free faces can set its gap. The melt's height is fixed by an assumed volume for each oxide, which the added thickness mostly repeats.", "note": "This is one small glass. Its step scatters from glass to glass by 0.6 to 1.2 V, depending on the layer, so only the mean of many is a prediction. A state's shares are as our DFT code divides it among the atoms, and another division would give other shares.", "caution": "Some of these results are doubtful; see the notes after them.", "zero_of_the_shifts": "The blank only adds HfO₂ to HfO₂, which should shift nothing, yet its vacuum step lies 0.26 ± 0.05 V from that of the stack with no layer, for an unknown cause. So the zero of these shifts is unsure by about that much, and those from the blank were mostly more negative than the measured ones.", "threshold_shift_of_all_cells_V": {"mean": 0.084, "standard_error": 0.072, "cells": 127, "mean_from_the_stack_with_no_layer": 0.348}, "r2SCAN": {"vacuum_step_hafnia_less_silica_eV": -2.039, "slab_gap_eV": 4.227, "highest_filled_state_shares": {"Si": 0.02, "O": 0.94, "Hf": 0.0, "Al": 0.01, "Ho": 0.03}, "lowest_empty_state_shares": {"Si": 0.0, "O": 0.39, "Hf": 0.6, "Al": 0.0, "Ho": 0.0}, "threshold_shift_V": -0.363, "largest_force_left_eV_per_angstrom": 0.056, "dopants": {"Al": {"effective_coordination_number": 4.05, "oxygen_bond_angstrom": 1.781, "share_of_its_oxygens_on_Si": 0.5, "share_of_its_oxygens_on_Hf": 0.55}, "Ho": {"effective_coordination_number": 4.32, "oxygen_bond_angstrom": 2.205, "share_of_its_oxygens_on_Si": 0.29, "share_of_its_oxygens_on_Hf": 0.57}}, "Si_O_Si_bridges": 42, "oxygens_on_one_Si": 12, "O_O_bonds": 0}, "structure_from_the_learned_potentials": {"cell_angstrom": [10.5, 10.5, 29.0], "elements": "Si O O O O O Si Si Si O O Si O O O O Si O Si O O Si Si O O O Si O O Si O O Si Si O Si O Si O O Si Si Si O O O O O Si O O O O O O O O O Si O O O Si O Si O Si O O O Si O Hf Hf Hf O O O O O O O O O O O O Hf Hf Hf O O Hf Hf Hf O Hf Hf O Hf Hf O O O O O Hf O O O Hf Hf O Hf O O O Hf O Hf O O O O O O O O Hf O O O O O O Hf Hf Hf O Hf O O O O O O O O Al O O O O O O Al Al O Ho Al Al Ho O Al", "tags": "11100010111010010101100000010100011110001100100101010010101101101001010122221122211221111112112221212121112211112111221221111222221221212221112211111111111111111111", "positions_angstrom": [[9.417, 5.81, 11.533], [9.024, 5.557, 10.011], [5.056, 9.583, 10.447], [1.648, 9.165, 5.816], [3.771, 7.743, 5.438], [7.476, 1.032, 6.079], [4.808, 2.718, 13.286], [8.667, 5.42, 8.492], [8.461, 3.335, 11.37], [6.27, 2.871, 14.077], [7.208, 3.575, 10.349], [5.131, 8.196, 6.225], [9.194, 9.739, 12.444], [7.151, 5.95, 8.372], [3.136, 3.356, 7.381], [5.01, 9.401, 14.54], [9.757, 3.975, 6.469], [0.476, 5.259, 11.67], [4.71, 3.02, 7.353], [5.001, 2.979, 11.666], [1.731, 4.26, 9.612], [0.182, 9.459, 6.432], [2.316, 7.725, 6.134], [6.136, 0.165, 8.101], [9.752, 8.157, 6.094], [8.655, 4.036, 7.658], [6.038, 0.501, 6.541], [2.653, 0.016, 10.764], [9.465, 2.635, 5.664], [0.839, 3.822, 10.918], [4.958, 1.707, 6.415], [1.26, 6.576, 5.715], [10.224, 6.617, 6.279], [3.587, 9.196, 10.962], [1.226, 0.328, 12.958], [5.877, 2.646, 10.33], [8.542, 4.69, 12.342], [5.891, 5.716, 7.383], [1.317, 1.88, 8.682], [0.708, 3.971, 7.186], [6.336, 10.246, 9.707], [2.664, 4.751, 14.455], [0.189, 0.71, 8.841], [9.818, 6.382, 7.851], [6.821, 8.715, 12.669], [0.458, 9.828, 8.008], [9.933, 0.17, 5.716], [6.468, 1.156, 10.448], [9.016, 1.282, 6.432], [1.619, 2.509, 11.536], [6.062, 6.858, 6.209], [0.163, 0.473, 10.436], [9.345, 1.273, 8.053], [4.539, 5.926, 8.275], [3.371, 7.815, 10.077], [2.402, 7.455, 7.744], [8.938, 7.326, 11.795], [9.585, 5.311, 5.541], [1.411, 0.879, 11.438], [2.752, 5.988, 13.413], [4.741, 8.423, 7.796], [7.269, 0.31, 14.38], [8.162, 8.783, 11.705], [5.104, 2.772, 8.897], [6.596, 9.413, 14.105], [5.697, 9.625, 5.718], [1.774, 3.389, 8.252], [9.87, 3.206, 10.548], [5.662, 4.224, 6.783], [8.31, 2.037, 12.256], [3.788, 7.325, 8.551], [7.61, 9.293, 10.222], [4.431, 4.499, 23.122], [7.931, 9.751, 23.141], [6.181, 1.834, 22.026], [7.931, 0.719, 21.748], [2.74, 7.398, 19.966], [7.134, 8.479, 15.358], [6.182, 8.457, 23.51], [4.432, 3.246, 21.538], [7.935, 8.5, 21.555], [0.928, 8.286, 13.984], [5.923, 5.895, 16.279], [6.179, 5.646, 23.555], [6.178, 0.4, 23.562], [4.459, 1.812, 17.895], [6.173, 9.823, 19.657], [5.041, 7.996, 16.163], [4.482, 8.634, 19.317], [5.804, 5.994, 18.279], [6.006, 7.214, 20.006], [4.431, 0.718, 21.74], [9.886, 6.065, 17.958], [0.805, 3.152, 19.345], [4.43, 9.753, 23.137], [0.93, 0.72, 21.741], [0.931, 4.5, 23.128], [8.006, 3.166, 19.415], [4.433, 8.498, 21.554], [6.245, 0.645, 18.145], [7.929, 4.498, 23.126], [1.337, 7.214, 17.709], [2.681, 0.403, 23.558], [4.637, 9.866, 17.363], [6.224, 1.888, 19.873], [7.383, 2.392, 17.591], [2.682, 7.088, 22.035], [9.677, 3.207, 23.501], [9.515, 4.459, 19.314], [1.258, 2.102, 17.603], [4.516, 3.162, 19.414], [1.236, 8.552, 19.384], [9.684, 8.459, 23.511], [1.05, 8.615, 16.089], [9.304, 4.785, 16.529], [2.476, 0.019, 15.613], [7.932, 5.974, 21.742], [9.68, 1.837, 22.03], [6.169, 8.055, 17.836], [9.682, 7.09, 22.036], [2.683, 5.647, 23.555], [9.674, 1.97, 19.873], [1.023, 9.795, 17.74], [9.803, 7.74, 19.634], [2.656, 2.374, 19.89], [2.682, 3.207, 23.493], [0.926, 3.246, 21.544], [9.682, 0.402, 23.562], [2.681, 1.836, 22.024], [7.93, 3.247, 21.541], [3.963, 4.834, 18.53], [9.681, 5.647, 23.556], [0.932, 5.971, 21.742], [1.205, 4.829, 18.277], [0.931, 8.497, 21.554], [7.713, 8.339, 19.247], [0.931, 9.754, 23.137], [6.182, 7.089, 22.034], [6.18, 3.205, 23.495], [2.702, 0.602, 17.569], [7.993, 9.864, 17.745], [7.929, 6.459, 18.421], [4.432, 5.972, 21.737], [2.681, 8.459, 23.508], [3.984, 7.168, 17.789], [4.166, 1.25, 13.46], [9.939, 9.897, 15.283], [3.339, 8.894, 12.615], [2.542, 7.634, 13.672], [8.762, 2.635, 15.011], [1.31, 3.88, 14.322], [6.337, 4.351, 19.306], [2.883, 9.941, 19.337], [2.738, 5.237, 16.004], [3.046, 7.989, 15.379], [10.474, 9.743, 13.573], [7.739, 1.865, 13.84], [9.681, 7.756, 16.628], [0.166, 3.161, 15.848], [2.652, 5.801, 17.658], [3.474, 10.323, 14.097], [7.315, 3.994, 15.882], [3.941, 3.824, 14.045], [8.608, 9.112, 16.216]]}, "structure_after_r2SCAN": {"cell_angstrom": [10.5, 10.5, 29.0], "elements": "Si O O O O O Si Si Si O O Si O O O O Si O Si O O Si Si O O O Si O O Si O O Si Si O Si O Si O O Si Si Si O O O O O Si O O O O O O O O O Si O O O Si O Si O Si O O O Si O Hf Hf Hf O O O O O O O O O O O O Hf Hf Hf O O Hf Hf Hf O Hf Hf O Hf Hf O O O O O Hf O O O Hf Hf O Hf O O O Hf O Hf O O O O O O O O Hf O O O O O O Hf Hf Hf O Hf O O O O O O O O Al O O O O O O Al Al O Ho Al Al Ho O Al", "tags": "11100010111010010101100000010100011110001100100101010010101101101001010122221122211221111112112221212121112211112111221221111222221221212221112211111111111111111111", "positions_angstrom": [[9.455, 5.713, 11.514], [9.066, 5.459, 9.998], [5.161, 9.424, 10.364], [1.648, 9.165, 5.816], [3.771, 7.743, 5.438], [7.476, 1.032, 6.079], [4.978, 2.572, 13.211], [8.667, 5.42, 8.492], [8.542, 3.223, 11.286], [6.464, 2.65, 13.961], [7.303, 3.459, 10.252], [5.131, 8.196, 6.225], [9.301, 9.65, 12.279], [7.151, 5.95, 8.372], [3.136, 3.356, 7.381], [5.132, 9.243, 14.357], [9.757, 3.975, 6.469], [0.519, 5.209, 11.67], [4.71, 3.02, 7.353], [5.106, 2.979, 11.63], [1.78, 4.266, 9.605], [0.182, 9.459, 6.432], [2.316, 7.725, 6.134], [6.136, 0.165, 8.101], [9.752, 8.157, 6.094], [8.655, 4.036, 7.658], [6.038, 0.501, 6.541], [2.795, 0.002, 10.66], [9.465, 2.635, 5.664], [0.93, 3.779, 10.917], [4.958, 1.707, 6.415], [1.26, 6.576, 5.715], [10.224, 6.617, 6.279], [3.675, 9.152, 10.875], [1.373, 0.224, 12.846], [5.931, 2.594, 10.282], [8.591, 4.558, 12.301], [5.891, 5.716, 7.383], [1.317, 1.88, 8.682], [0.708, 3.971, 7.186], [6.396, 10.19, 9.656], [2.785, 4.536, 14.19], [0.189, 0.71, 8.841], [9.818, 6.382, 7.851], [6.887, 8.681, 12.442], [0.458, 9.828, 8.008], [9.933, 0.17, 5.716], [6.426, 1.073, 10.456], [9.016, 1.282, 6.432], [1.756, 2.451, 11.44], [6.062, 6.858, 6.209], [0.251, 0.422, 10.421], [9.345, 1.273, 8.053], [4.539, 5.926, 8.275], [3.359, 7.761, 10.07], [2.402, 7.455, 7.744], [8.972, 7.233, 11.734], [9.585, 5.311, 5.541], [1.544, 0.836, 11.349], [2.975, 5.791, 13.181], [4.741, 8.423, 7.796], [7.427, 0.108, 14.318], [8.258, 8.71, 11.538], [5.104, 2.772, 8.897], [6.704, 9.257, 13.923], [5.697, 9.625, 5.718], [1.774, 3.389, 8.252], [9.98, 3.142, 10.52], [5.662, 4.224, 6.783], [8.388, 1.869, 12.082], [3.788, 7.325, 8.551], [7.723, 9.264, 10.068], [4.567, 4.182, 22.757], [8.067, 9.434, 22.776], [6.317, 1.517, 21.661], [8.067, 0.402, 21.383], [2.869, 7.082, 19.605], [7.267, 8.212, 15.057], [6.319, 8.14, 23.145], [4.568, 2.928, 21.173], [8.071, 8.183, 21.19], [1.051, 8.086, 13.69], [6.075, 5.603, 15.943], [6.315, 5.329, 23.19], [6.314, 0.083, 23.197], [4.6, 1.537, 17.53], [6.307, 9.523, 19.319], [5.163, 7.722, 15.854], [4.615, 8.339, 18.982], [5.931, 5.689, 17.93], [6.137, 6.902, 19.648], [4.567, 0.401, 21.375], [10.029, 5.825, 17.626], [0.923, 2.881, 18.998], [4.567, 9.436, 22.772], [1.067, 0.402, 21.376], [1.067, 4.183, 22.763], [8.132, 2.798, 19.045], [4.57, 8.181, 21.189], [6.363, 0.334, 17.791], [8.066, 4.181, 22.761], [1.475, 6.994, 17.384], [2.817, 0.086, 23.193], [4.74, 9.564, 17.095], [6.344, 1.569, 19.513], [7.522, 2.082, 17.225], [2.819, 6.771, 21.67], [9.814, 2.89, 23.136], [9.592, 4.095, 18.82], [1.394, 1.927, 17.242], [4.652, 2.866, 19.045], [1.369, 8.276, 19.068], [9.82, 8.142, 23.146], [1.183, 8.412, 15.82], [9.551, 4.635, 16.107], [2.597, -0.215, 15.398], [8.068, 5.657, 21.377], [9.816, 1.52, 21.665], [6.303, 7.761, 17.496], [9.819, 6.773, 21.671], [2.819, 5.33, 23.19], [9.818, 1.652, 19.53], [1.132, 9.574, 17.481], [9.932, 7.427, 19.315], [2.789, 2.016, 19.497], [2.818, 2.89, 23.128], [1.063, 2.929, 21.179], [9.818, 0.085, 23.197], [2.817, 1.519, 21.659], [8.067, 2.93, 21.176], [4.088, 4.527, 18.168], [9.817, 5.33, 23.191], [1.069, 5.654, 21.377], [1.352, 4.672, 18.175], [1.068, 8.18, 21.189], [7.843, 8.042, 18.896], [1.067, 9.436, 22.772], [6.318, 6.772, 21.669], [6.316, 2.888, 23.13], [2.814, 0.382, 17.345], [8.11, 9.585, 17.429], [8.063, 6.165, 18.072], [4.569, 5.655, 21.372], [2.817, 8.142, 23.143], [4.123, 6.861, 17.461], [4.332, 1.102, 13.314], [10.088, 9.678, 15.035], [3.437, 8.812, 12.5], [2.664, 7.433, 13.426], [9.016, 2.414, 14.769], [1.498, 3.629, 13.848], [6.48, 4.02, 18.902], [3.016, 9.646, 19.054], [2.562, 4.94, 15.758], [3.163, 7.732, 15.124], [10.628, 9.577, 13.344], [7.926, 1.625, 13.687], [9.809, 7.54, 16.339], [0.418, 3.042, 15.487], [2.755, 5.563, 17.406], [3.597, 10.172, 13.905], [7.556, 3.787, 15.619], [4.144, 3.652, 14.048], [8.74, 8.88, 15.902]]}, "notes_on_the_results": {"known_limit": "Where our DFT code holds a lanthanide's 4f shell in the core, it uses pslibrary's PAW files with an added f projector. That projector was set by agreement with VASP, so a repeat in VASP isn't wholly independent. "}, "run_times": ["melt and quench of 2 cells with the learned potential PET-MAD, 64 runs (164 atoms): 3,241 to 6,886 s each on 4 vCPUs (AMD EPYC, Intel Xeon).", "r²SCAN relaxation in our DFT code, 128 runs (164 atoms): 120 to 968 s each on 16 vCPUs (AMD EPYC, Intel Xeon).", "HSE06 single point in our DFT code, 4 runs (164 atoms): 566 to 756 s each on 16 vCPUs (AMD EPYC, Intel Xeon)."]}